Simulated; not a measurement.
{"material": "amorphous SiO₂/largely crystalline HfO₂ with an oxide layer of 50% Tb and 50% Tm", "family": "dipole layers between amorphous silica and largely crystalline hafnia", "design": {"dopant": "Tb", "codopant": "Tm", "share": 50}, "added_cations_1e14_per_cm2": {"Tb": 3.63, "Tm": 3.63}, "method": "Learned potentials made this structure. NEP89 quenched the two films, and PET-MAD relaxed them, and then, with every mass set to 25 u, melted the middle of the stack at 5000 K, held it at 3200 K for 4.5 ps, cooled it to 1400 K in 9 ps and then to 100 K, and relaxed it. r²SCAN in our DFT code at 500 eV (PAW, Γ point, dipole correction) then relaxed it for up to 12 steps, towards 0.12 eV/Å. Atoms tagged 0 stayed where the potentials put them, and those tagged 2 moved as one body. The undoped stacks' and crystalline oxides' values were calculated beforehand in our DFT code, with the same PAW files. A threshold shift is the vacuum step of a blank, which is the same stack with a layer of HfO₂, less this stack's. The learned potential is poor for open 4f shells, so it melted Y in place of Tb, and only the DFT relaxation tells the two apart. There Tb is trivalent, with its 4f electrons held in the core, so their levels are left out of the gap. The learned potential is poor for open 4f shells, so it melted Lu in place of Tm, and only the DFT relaxation tells the two apart. There Tm is trivalent, with its 4f electrons held in the core, so their levels are left out of the gap.", "check_against_measurements": "This method missed its check: for six elements, differences between mean shifts were 0.32 V off, where 0.25 was allowed and predicting no change gives 0.44. That supports a large change's direction, and not its size. The other quantities are unchecked. No measured shift was compared for Tb. No measured shift was compared for Tm.", "limits": "There is no silicon channel, gate metal or fixed charge, and the layer was put at the interface by hand. The potentials have no explicit long-range electrostatics. PET-MAD's energies favour large dipoles more than r²SCAN's do, so it probably exaggerates differences between layers. The slab's free faces can set its gap. The melt's height is fixed by an assumed volume for each oxide, which the added thickness mostly repeats.", "note": "This is one small glass. Its step scatters from glass to glass by 0.6 to 1.2 V, depending on the layer, so only the mean of many is a prediction. A state's shares are as our DFT code divides it among the atoms, and another division would give other shares.", "caution": "Some of these results are doubtful; see the notes after them.", "zero_of_the_shifts": "The blank only adds HfO₂ to HfO₂, which should shift nothing, yet its vacuum step lies 0.26 ± 0.05 V from that of the stack with no layer, for an unknown cause. So the zero of these shifts is unsure by about that much, and those from the blank were mostly more negative than the measured ones.", "threshold_shift_of_all_cells_V": {"mean": -0.295, "standard_error": 0.077, "cells": 128, "mean_from_the_stack_with_no_layer": -0.03}, "r2SCAN": {"vacuum_step_hafnia_less_silica_eV": -2.386, "slab_gap_eV": 3.185, "highest_filled_state_shares": {"O": 0.95, "Si": 0.03, "Hf": 0.0, "Tm": 0.01, "Tb": 0.01}, "lowest_empty_state_shares": {"O": 0.46, "Si": 0.0, "Hf": 0.54, "Tm": 0.0, "Tb": 0.0}, "threshold_shift_V": 1.839, "largest_force_left_eV_per_angstrom": 0.172, "dopants": {"Tb": {"effective_coordination_number": 5.54, "oxygen_bond_angstrom": 2.289, "share_of_its_oxygens_on_Si": 0.38, "share_of_its_oxygens_on_Hf": 0.71}, "Tm": {"effective_coordination_number": 5.07, "oxygen_bond_angstrom": 2.211, "share_of_its_oxygens_on_Si": 0.63, "share_of_its_oxygens_on_Hf": 0.53}}, "Si_O_Si_bridges": 40, "oxygens_on_one_Si": 16, "O_O_bonds": 0}, "structure_from_the_learned_potentials": {"cell_angstrom": [10.5, 10.5, 29.0], "elements": "O O Si Si O O O O O Si O O O Si Si Si O O Si O Si O O Si O Si O Si O O O O O O O Si Si O Si O Si Si Si O O O Si Si O Si O O O O Si O O Si O O O O O O Si O O O O O Si O Hf O O O O Hf Hf Hf O O O O O Hf O Hf O Hf O O O O Hf Hf O O Hf O O O Hf Hf Hf O O O O Hf O O Hf O O Hf Hf O O O O O O O O Hf O Hf O O O O Hf O O O Hf Hf O Hf O O Hf O Tm O O O O Tb O Tm O O Tm O Tm Tb O Tb Tb O O O", "tags": "01011100010100111110101100111011011000000010000101000001101110110101001122121222111121212111222212121112122211222112112212211112111212212221121211111111111111111111", "positions_angstrom": [[4.548, 9.423, 6.151], [9.798, 3.587, 9.177], [1.286, 8.733, 8.76], [0.535, 2.587, 9.549], [4.591, 0.563, 13.067], [3.652, 0.624, 10.443], [8.358, 1.677, 8.321], [8.595, 7.397, 7.614], [8.01, 4.345, 7.426], [4.302, 6.474, 10.175], [7.079, 8.586, 5.661], [0.206, 1.802, 10.866], [4.397, 6.359, 8.538], [4.321, 5.8, 7.041], [2.297, 8.344, 11.351], [3.341, 0.488, 12.011], [8.978, 8.694, 9.878], [6.14, 7.191, 13.695], [7.845, 3.596, 13.716], [0.946, 1.65, 8.303], [9.364, 7.295, 9.099], [2.76, 8.645, 8.072], [5.921, 1.482, 9.559], [3.717, 4.681, 14.847], [8.089, 6.135, 5.435], [7.242, 4.876, 6.082], [8.888, 7.886, 12.51], [4.338, 1.899, 9.67], [2.945, 9.417, 12.424], [6.336, 0.711, 5.179], [3.782, 7.925, 10.713], [3.075, 5.559, 10.568], [6.229, 2.314, 7.218], [6.688, 8.84, 11.203], [1.514, 4.208, 12.04], [0.662, 1.818, 6.692], [0.393, 9.435, 6.085], [3.767, 2.085, 8.153], [6.037, 2.273, 5.621], [2.039, 2.406, 6.116], [8.977, 3.139, 7.89], [6.831, 1.205, 8.219], [8.127, 0.625, 13.186], [0.237, 0.528, 5.786], [6.647, 10.227, 7.598], [4.456, 2.57, 5.48], [3.451, 2.866, 6.736], [8.286, 8.94, 11.313], [1.895, 8.942, 5.643], [2.602, 4.072, 10.833], [9.952, 2.892, 6.607], [6.951, 3.549, 5.109], [3.434, 4.455, 7.018], [9.718, 8.455, 5.492], [8.378, 7.651, 6.027], [3.987, 3.13, 10.716], [1.794, 3.594, 9.543], [3.227, 8.516, 6.498], [8.622, 10.484, 11.779], [7.582, 3.46, 15.338], [2.249, 1.432, 12.683], [3.613, 6.975, 6.171], [4.35, 5.26, 13.481], [5.527, 6.11, 11.226], [6.135, 9.835, 6.101], [9.152, 6.136, 10.197], [0.512, 7.299, 8.936], [4.34, 6.409, 18.744], [0.296, 9.447, 7.698], [5.799, 5.492, 6.475], [5.745, 5.826, 12.835], [1.524, 9.276, 10.255], [1.502, 0.221, 22.361], [5.336, 8.975, 21.882], [6.791, 7.1, 20.267], [0.133, 0.224, 23.834], [7.219, 9.901, 13.838], [9.339, 1.97, 23.461], [1.501, 7.221, 22.36], [9.339, 8.969, 23.464], [6.795, 5.156, 17.921], [5.967, 8.899, 18.121], [1.145, 0.335, 20.09], [0.161, 8.164, 17.551], [5.382, 7.224, 23.84], [4.156, 9.805, 17.72], [8.193, 0.22, 23.89], [9.349, 4.568, 20.275], [2.614, 1.971, 22.077], [5.732, 5.39, 19.677], [0.94, 3.893, 20.187], [4.161, 0.782, 16.413], [0.134, 7.223, 23.834], [8.193, 3.721, 23.888], [4.086, 8.969, 23.465], [6.75, 7.221, 22.366], [6.415, 2.356, 17.859], [0.086, 5.476, 21.877], [10.452, 0.426, 15.716], [7.862, 1.971, 22.078], [4.033, 8.324, 16.212], [6.763, 0.32, 20.249], [1.098, 4.024, 16.207], [1.501, 3.721, 22.36], [0.655, 8.915, 19.409], [8.193, 7.22, 23.891], [5.382, 0.222, 23.839], [7.862, 5.472, 22.077], [9.284, 3.042, 18.945], [0.642, 2.044, 19.139], [7.864, 8.97, 22.078], [5.382, 3.722, 23.84], [4.085, 5.47, 23.466], [7.482, 2.123, 13.055], [9.109, 9.516, 15.656], [4.086, 1.969, 23.467], [8.429, 8.093, 14.559], [1.42, 7.222, 20.209], [0.087, 8.975, 21.878], [5.336, 5.475, 21.883], [1.315, 5.852, 17.324], [0.133, 3.722, 23.832], [2.941, 3.722, 23.888], [4.49, 3.75, 19.394], [10.142, 7.063, 15.082], [5.725, 2.012, 19.768], [2.017, 3.126, 17.807], [6.751, 0.22, 22.367], [4.263, 1.025, 18.955], [7.08, 3.81, 20.295], [9.688, 4.484, 16.589], [2.941, 0.22, 23.889], [9.617, 6.564, 17.034], [0.086, 1.976, 21.875], [2.615, 8.971, 22.074], [9.118, 9.071, 19.348], [9.338, 5.47, 23.462], [6.75, 3.721, 22.366], [5.335, 1.976, 21.882], [7.872, 3.618, 17.299], [2.376, 9.127, 18.197], [2.94, 7.22, 23.887], [7.255, 8.968, 19.655], [2.614, 5.471, 22.076], [3.024, 1.084, 14.678], [4.523, 5.085, 16.2], [1.026, 2.263, 15.138], [3.679, 3.068, 15.106], [7.777, 7.099, 16.235], [5.594, 6.908, 16.783], [6.852, 4.696, 13.064], [5.468, 9.064, 12.769], [10.471, 1.122, 17.558], [9.5, 1.013, 13.995], [4.262, 2.771, 17.252], [9.334, 4.147, 13.269], [10.215, 5.988, 11.982], [2.359, 5.496, 19.182], [2.164, 5.176, 14.944], [0.345, 2.495, 12.817], [1.854, 7.891, 16.128], [9.307, 5.917, 19.002], [1.363, 7.274, 12.041], [1.616, 9.973, 15.315]]}, "structure_after_r2SCAN": {"cell_angstrom": [10.5, 10.5, 29.0], "elements": "O O Si Si O O O O O Si O O O Si Si Si O O Si O Si O O Si O Si O Si O O O O O O O Si Si O Si O Si Si Si O O O Si Si O Si O O O O Si O O Si O O O O O O Si O O O O O Si O Hf O O O O Hf Hf Hf O O O O O Hf O Hf O Hf O O O O Hf Hf O O Hf O O O Hf Hf Hf O O O O Hf O O Hf O O Hf Hf O O O O O O O O Hf O Hf O O O O Hf O O O Hf Hf O Hf O O Hf O Tm O O O O Tb O Tm O O Tm O Tm Tb O Tb Tb O O O", "tags": "01011100010100111110101100111011011000000010000101000001101110110101001122121222111121212111222212121112122211222112112212211112111212212221121211111111111111111111", "positions_angstrom": [[4.548, 9.423, 6.151], [9.827, 3.615, 9.148], [1.286, 8.733, 8.76], [0.542, 2.599, 9.533], [4.633, 0.66, 13.037], [3.675, 0.594, 10.399], [8.358, 1.677, 8.321], [8.595, 7.397, 7.614], [8.01, 4.345, 7.426], [4.324, 6.488, 10.142], [7.079, 8.586, 5.661], [0.151, 1.812, 10.833], [4.397, 6.359, 8.538], [4.321, 5.8, 7.041], [2.358, 8.369, 11.319], [3.404, 0.477, 11.969], [8.893, 8.688, 9.857], [6.007, 7.084, 13.726], [8.008, 3.733, 13.578], [0.946, 1.65, 8.303], [9.35, 7.306, 9.081], [2.76, 8.645, 8.072], [5.943, 1.484, 9.563], [3.924, 4.89, 14.662], [8.089, 6.135, 5.435], [7.242, 4.876, 6.082], [8.991, 7.94, 12.468], [4.36, 1.879, 9.65], [3.061, 9.407, 12.405], [6.336, 0.711, 5.179], [3.771, 7.926, 10.617], [3.15, 5.53, 10.597], [6.229, 2.314, 7.218], [6.667, 8.841, 11.414], [1.65, 4.182, 12.123], [0.662, 1.818, 6.692], [0.393, 9.435, 6.085], [3.767, 2.085, 8.153], [6.037, 2.273, 5.621], [2.039, 2.406, 6.116], [8.977, 3.139, 7.89], [6.831, 1.205, 8.219], [8.247, 0.671, 13.161], [0.237, 0.528, 5.786], [6.647, 10.227, 7.598], [4.456, 2.57, 5.48], [3.451, 2.866, 6.736], [8.266, 8.954, 11.314], [1.895, 8.942, 5.643], [2.68, 4.047, 10.869], [9.952, 2.892, 6.607], [6.951, 3.549, 5.109], [3.434, 4.455, 7.018], [9.718, 8.455, 5.492], [8.378, 7.651, 6.027], [4.039, 3.092, 10.721], [1.809, 3.591, 9.61], [3.227, 8.516, 6.498], [8.622, 10.506, 11.737], [7.798, 3.668, 15.194], [2.274, 1.404, 12.609], [3.613, 6.975, 6.171], [4.482, 5.042, 13.176], [5.626, 6.169, 11.095], [6.135, 9.835, 6.101], [9.131, 6.14, 10.162], [0.512, 7.299, 8.936], [4.707, 6.639, 18.379], [0.296, 9.447, 7.698], [5.799, 5.492, 6.475], [5.832, 5.826, 12.672], [1.522, 9.289, 10.258], [1.886, 0.513, 22.106], [5.721, 9.268, 21.627], [7.135, 7.394, 20.011], [0.518, 0.517, 23.579], [7.368, 9.993, 13.922], [9.723, 2.263, 23.206], [1.885, 7.514, 22.105], [9.723, 9.262, 23.209], [7.135, 5.424, 17.655], [6.39, 9.113, 17.801], [1.648, 0.597, 19.943], [0.646, 8.346, 17.365], [5.766, 7.516, 23.585], [4.604, 10.045, 17.393], [8.578, 0.513, 23.634], [9.707, 4.777, 20.06], [2.998, 2.263, 21.822], [6.106, 5.688, 19.375], [1.325, 4.16, 19.982], [4.52, 1.085, 16.134], [0.519, 7.516, 23.579], [8.578, 4.014, 23.633], [4.47, 9.262, 23.21], [7.135, 7.514, 22.111], [6.8, 2.619, 17.642], [0.471, 5.769, 21.622], [10.657, 0.534, 15.741], [8.246, 2.264, 21.823], [4.465, 8.649, 15.785], [7.169, 0.587, 19.992], [1.484, 4.231, 16.005], [1.886, 4.014, 22.105], [1.088, 9.235, 19.133], [8.577, 7.513, 23.636], [5.766, 0.515, 23.584], [8.247, 5.764, 21.822], [9.695, 3.279, 18.709], [1.049, 2.269, 18.989], [8.249, 9.263, 21.823], [5.767, 4.015, 23.585], [4.47, 5.763, 23.211], [7.707, 2.208, 13.016], [9.258, 9.689, 15.87], [4.471, 2.262, 23.212], [8.884, 8.347, 14.529], [1.817, 7.535, 19.965], [0.471, 9.268, 21.622], [5.72, 5.768, 21.628], [1.6, 5.993, 17.211], [0.518, 4.015, 23.577], [3.325, 4.014, 23.633], [4.871, 4.015, 19.164], [10.598, 7.388, 14.959], [6.1, 2.257, 19.516], [2.331, 3.286, 17.624], [7.135, 0.512, 22.112], [4.668, 1.272, 18.67], [7.477, 4.102, 20.04], [10.042, 4.719, 16.335], [3.326, 0.513, 23.634], [10.046, 6.762, 16.889], [0.471, 2.268, 21.62], [2.999, 9.264, 21.819], [9.522, 9.28, 19.104], [9.722, 5.763, 23.207], [7.134, 4.014, 22.111], [5.719, 2.269, 21.627], [8.241, 3.892, 17.099], [2.868, 9.383, 17.965], [3.325, 7.513, 23.632], [7.65, 9.235, 19.36], [2.998, 5.764, 21.821], [3.107, 1.289, 14.595], [4.965, 5.123, 15.883], [1.036, 2.399, 15.134], [3.443, 3.38, 15.085], [8.18, 7.167, 15.958], [5.967, 7.069, 16.345], [7.03, 4.782, 12.853], [5.528, 9.132, 13.058], [10.859, 1.05, 17.635], [9.661, 0.91, 13.947], [4.607, 3.026, 17.051], [9.491, 4.27, 13.158], [10.293, 6.023, 11.877], [2.74, 5.766, 19.029], [2.53, 5.693, 14.891], [0.371, 2.497, 12.768], [2.248, 8.038, 15.856], [9.594, 6.125, 18.804], [1.449, 7.306, 12.046], [1.806, 10.145, 15.211]]}, "notes_on_the_results": {"known_limit": "Where our DFT code holds a lanthanide's 4f shell in the core, it uses pslibrary's PAW files with an added f projector. That projector was set by agreement with VASP, so a repeat in VASP isn't wholly independent. "}, "run_times": ["melt and quench of 2 cells with the learned potential PET-MAD, 64 runs (164 atoms): 1,967 to 5,433 s each on 4 vCPUs (AMD EPYC, Intel Xeon).", "r²SCAN relaxation in our DFT code, 128 runs (164 atoms): 155 to 978 s each on 16 vCPUs (AMD EPYC, Intel Xeon).", "HSE06 single point in our DFT code, 4 runs (164 atoms): 608 to 1,750 s each on 16 vCPUs (AMD EPYC, Intel Xeon)."]}